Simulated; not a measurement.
{"formula": "Mg2Si2AsP3", "space_group": "C2", "property": "Seebeck coefficient against doping and temperature", "of": {"carriers": "electrons"}, "method": {"name": "Boltzmann equation at a constant relaxation time, on HSE06's bands with spin–orbit coupling, as our own script fitted them to its levels and r²SCAN's", "program": "The DFT code and BoltzTraP2 26.3.1"}, "notes": ["BoltzTraP2 interpolated the bands from 484 k-points that symmetry leaves distinct, and misses further points near the edges by about 1 meV.", "Each mass is that of one parabolic band with as many electrons and the same conductivity or Seebeck coefficient.", "The values without an axis are for grains of all orientations side by side. In so low a symmetry the axes are the conductivity's principal ones, which are found anew at each doping and temperature.", "While one sign of carrier conducts, the coefficient depends on how the relaxation time changes with energy, and not on its length. The second set of values has scattering in proportion to the density of states, which in doped crystals missed measurements by more, nearly always falling short, and sometimes had the wrong sign.", "Doping only moves the Fermi level in the static crystal's bands, which is crude at 10²¹ per cm³. Phonon drag and polarons are left out, and whether the crystal can be so doped or so heated isn't calculated.", "The remaining notes are on the crystal's structure and ground state.", "The gap in r²SCAN is typically 20 to 30% too narrow, by our tests."], "caution": "Some of these results are doubtful; see the notes after them.", "structure": {"cell": {"a": 11.771, "b": 5.752, "c": 5.788, "beta": 118.86}, "sites": [["Mg", "4c", 0.129, 0, 0.8723], ["Si", "4c", 0.127, 0.512, 0.3821], ["As", "2a", 0, 0.2937, 0], ["P", "2b", 0, 0.7171, 0.5], ["P", "4c", 0.2502, 0.2594, 0.7063]], "relaxed_in": "r²SCAN", "starting_structure": "a calculated one from the Open Quantum Materials Database"}, "values": {"net_doping_per_cm3": [1e+18, 1e+19, 1e+20, 1e+21], "seebeck_coefficient_microvolt_per_K": {"300 K": [-356, -171, -51, null], "600 K": [-450, -257, -108, null], "900 K": [-520, -325, -164, null]}, "seebeck_coefficient_with_scattering_by_density_of_states_microvolt_per_K": {"300 K": [-306, -130, -25, null], "600 K": [-394, -203, -48, null], "900 K": [-445, -250, -77, null]}, "seebeck_coefficient_by_axis_microvolt_per_K": {"best conducting": {"300 K": [-355, -170, -49, null], "600 K": [-447, -254, -110, null], "900 K": [-516, -322, -177, null]}, "second": {"300 K": [-355, -170, -50, null], "600 K": [-448, -255, -104, null], "900 K": [-514, -319, -159, null]}, "third": {"300 K": [-358, -173, -53, null], "600 K": [-455, -262, -111, null], "900 K": [-529, -335, -156, null]}}, "conductivity_over_relaxation_time_1e18_per_ohm_m_s": {"300 K": [0.081, 0.8, 7.3, null], "600 K": [0.078, 0.77, 7.2, null], "900 K": [0.074, 0.74, 7.0, null]}, "conductivity_over_relaxation_time_by_axis_1e18_per_ohm_m_s": {"best conducting": {"300 K": [0.084, 0.82, 7.4, null], "600 K": [0.08, 0.79, 7.3, null], "900 K": [0.075, 0.75, 7.3, null]}, "second": {"300 K": [0.083, 0.82, 7.4, null], "600 K": [0.079, 0.79, 7.2, null], "900 K": [0.075, 0.74, 6.9, null]}, "third": {"300 K": [0.075, 0.74, 7.2, null], "600 K": [0.074, 0.74, 7.2, null], "900 K": [0.073, 0.73, 6.9, null]}}, "fermi_level_above_the_conduction_band_bottom_eV": {"300 K": [-0.04, 0.03, 0.21, null], "600 K": [-0.14, -0.01, 0.2, null], "900 K": [-0.26, -0.07, 0.17, null]}, "conductivity_mass_in_electron_masses": {"300 K": [0.35, 0.35, 0.38, null], "600 K": [0.36, 0.37, 0.39, null], "900 K": [0.38, 0.38, 0.4, null]}, "seebeck_mass_in_electron_masses": {"300 K": [0.34, 0.34, 0.37, null], "600 K": [0.36, 0.36, 0.43, null], "900 K": [0.41, 0.42, 0.5, null]}, "highest_power_factor_over_relaxation_time_1e10_W_per_m_K2_s": {"300 K": 5.0, "600 K": 18, "900 K": 36}, "doping_at_that_power_factor_per_cm3": {"300 K": 5e+20, "600 K": 7e+20, "900 K": 7e+20}, "seebeck_coefficient_at_that_power_factor_microvolt_per_K": {"300 K": -38, "600 K": -67, "900 K": -92}, "with_a_coefficient_of_at_least_100_microvolt_per_K": {"highest_power_factor_over_relaxation_time_1e10_W_per_m_K2_s": {"300 K": 2.4, "600 K": 9.1, "900 K": 35}, "doping_at_that_power_factor_per_cm3": {"300 K": 2e+19, "600 K": 1e+20, "900 K": 6e+20}, "seebeck_coefficient_at_that_power_factor_microvolt_per_K": {"300 K": -129, "600 K": -101, "900 K": -101}}, "gap_of_these_bands_eV": 1.92}, "ground_state": {"method": "r²SCAN", "program": "dft", "energy_above_hull_meV_per_atom": 3, "magnetic_order": "none"}, "notes_on_the_results": {"notes": ["The bands are r²SCAN's, corrected by a fit to HSE06's own levels at 61 k-points. Near the edges the fit misses a point that is left out of it by about 1 meV, on average.", "The bands have a gap of 1.92 eV, against a gap of 1.57 eV in r²SCAN with spin–orbit coupling.", "Within 0.3 eV of their bottom, the conduction bands have minima at Γ (one valley).", "A null Seebeck coefficient at one doping is where the Fermi level would lie over 0.5 eV beyond the gap, which wasn't calculated.", "The highest power factor is sought among the dopings of 10¹⁷ to 10²¹ per cm³ that give the coefficient the carriers' own sign, and leave the Fermi level within 0.5 eV of the gap. At 600 and 900 K it is still rising at one of those limits. At 300, 600 and 900 K its coefficient is under 100 μV/K in size, so the carriers' own conduction of heat would leave a poor thermoelectric."], "on_the_method": {"known_error": "In our only tests with gaps over 1 eV in r²SCAN, on three oxides and TiCoSb, whose gaps reach 2.2 eV, it fell short of all 14 measured coefficients, typically by a third."}}, "run_times": {"this_property": ["r²SCAN+SOC single point with band energies, 6 runs (8 atoms, 60 k-points): from 8 s (bands at 13 k-points) to 25 s (bands at 112 k-points) on 16 vCPUs (AMD EPYC), summing to 1.9 min.", "Gaussian-process model of a hybrid's correction to the bands, 3 runs: 4 to 5 s each on 4 vCPUs (Intel Xeon), summing to 13 s.", "HSE06+SOC single point with band energies, 2 runs (8 atoms, 32 k-points, light settings): 1.9 min (bands at 20 k-points) and 2.5 min (bands at 28 k-points) on 16 vCPUs (AMD EPYC).", "BoltzTraP2, band interpolation and Boltzmann transport (8 atoms, 16 bands, 484 irreducible k-points): 8 s on 4 vCPUs (Intel Xeon).", "BoltzTraP2, band interpolation and search for valleys (8 atoms, 16 bands, 484 irreducible k-points): 4 s on 4 vCPUs (Intel Xeon).", "Together these used 1.7 vCPU-hours."]}}